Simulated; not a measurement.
{"title": "Electromigration: the electrons' wind on La as it jumps into a vacancy of Al2La", "method": "Plane-wave PAW DFT, at 570 eV with a Fermi–Dirac smearing of 0.1 eV and no spin–orbit coupling, in a cell of 96 sites at the cold lattice. r²SCAN relaxed this named jump's ends, from shaken starts, and its path, by a nudged elastic band of five images that also tried three routes to the side, and searched its start and top for lower electronic states. Other routes through the crystal weren't searched here. On a spline through that band, and with no further relaxation, 11 images (half of them by symmetry) gave self-consistent Hamiltonians on 4×4×4 k-points, which the program projected on s, p and d orbitals on 2×2×2. The highest energy is that of a parabola through the top three. The wind is from our own script, and not from that program. It sets each Hamiltonian into the infinite crystal, solves for the scattered waves at the Fermi level (broadened by 0.06 eV) to all orders, fills them as a current would with one relaxation time for all, and sums their work on the atom and its yielding neighbours. Between images it interpolates the Hamiltonians by a cubic, and takes more points of that wherever the force peaks. PBEsol, RPBE and LAK take the same path, scaled to each one's own volume of the crystal, and start from the same spin state. This is a jump in the bulk, whereas atoms in a thin line mostly move along its boundaries and faces. LAK's energies aren't given.", "our tests": "From cells of 64 sites to ones of 108 or 125, r²SCAN's K changed by 1 to 11% for the own atoms of Al, Cu and Mo, by 9 µΩ·cm (over half of a value near zero) for Rh's, and by 40% for Ni in NiAl. From about 100 sites to twice as many, it changed by 7% for that jump and by 4% for one of Al in CuAl2. Twice as many images changed it by 2% or less for Mn in Cu and Nb in Al3Nb, by 3 and 12 µΩ·cm (17% and nearly all, of values near zero) for Ir in IrAl and Rh in RhSi, and by 6 to 48% for Co in Cu, Rh, Ir, W and Co2Si, whose electronic state seems to switch on the way. A band of 11 images changed it by at most 5% in five crooked jumps, and twice the broadening raised Mo's by 11%. On unrelaxed jumps in PBEsol, a rough second route through the program's own linear response gave the force at the top within about 15% in Cu and Al and 35% in Mo. The single relaxation time is untested, and matters most where electrons and holes nearly cancel.", "lab check": "This method missed its lab check. Against 14 firmly measured effective charges times resistivities, nearly all in noble or simple metals, the main method had the wrong sign in 1 (sodium, whose cold cell distorted), and erred by a factor of 1.7 on average, with a wrong sign counted as tenfold. Against 14 less certain ones it had the wrong sign in 4, and the factor was 3.3. In transition metals its sign was wrong in 3 of 4. Most measurements include the direct force, and laboratories differ severalfold. We found none for Ru, Mo, Rh, Ir, W or a compound.", "host": {"formula": "Al2La", "structure": "C15", "space group": "Fd-3m (227)", "a, b and c in r²SCAN, Å": [8.135, 8.135, 8.135]}, "jump": {"sites": "from the La site to another", "length, Å": 3.52, "in units of a, b and c": [0.25, 0.25, 0.25], "its path, in r²SCAN": "With its copies this jump leads through the whole crystal."}, "result": {"about": "K is the current's work over the whole jump, divided by the jump's length, the charge e and the current density. It's negative where the atom is pushed along the electrons' flow, towards the anode, and K over the metal's resistivity is the wind's part of this jump's effective charge Z*. The field's direct force isn't in it. An element's measured Z* combines all the jumps that carry it through the crystal, and a solute's also has the flow of vacancies around it.", "the wind's coefficient K, in µΩ·cm, for a current along the jump": {"r²SCAN": -172, "PBEsol": -188, "RPBE": -174, "LAK": -154}, "K with the Fermi level 0.05 eV lower and higher, in r²SCAN": [-201, -141], "direction": "As calculated, with the current along the jump, the wind pushes it along the electrons' flow in each method, and their range is 20% of their mean. K's real sign may be the opposite, since this method often had the wrong sign against the few, uncertain measurements in transition metals. This record's doubts may reach the sign too.", "the size of its mean force at 10 MA/cm², in r²SCAN, eV/µm": 0.17, "the highest energy over the start, with no current, eV": {"r²SCAN": 0.65, "PBEsol": 0.7, "RPBE": 0.55}, "rates": {"about": "The common logarithm of (kT/h) exp(−E/kT), per second, for this jump once the vacancy is there, with the highest energy as E. The prefactor is assumed, so it may be a power of ten or two off. In our tests, larger cells changed such barriers by up to 7%, or by up to about 2.5 powers of ten at 105 °C.", "105 °C": {"r²SCAN": 4.2, "PBEsol": 3.6, "RPBE": 5.6}, "400 °C": {"r²SCAN": 8.3, "PBEsol": 7.9, "RPBE": 9.0}}}, "along the path, in r²SCAN": {"the atom's progress along the jump at each image, Å": [0.27, 0.53, 0.81, 1.12, 1.44, 1.76, 2.08, 2.4, 2.71, 2.99, 3.25], "energy at each image, eV": [0.0, 0.08, 0.27, 0.47, 0.6, 0.65, 0.6, 0.47, 0.27, 0.08, 0.0], "K in each stretch between images, µΩ·cm": [-297, -295, -241, -153, -62, -62, -153, -241, -295, -296], "its nearest atoms in r²SCAN, Å": {"at the start": ["6 Al at 3.28", "3 Al at 3.41", "3 Al at 3.55", "3 La at 3.62"], "at the top": ["6 Al at 3.10"]}, "the whole defect's resistivity, µΩ·cm per at.%": {"by our script, with Ziman's formula, along the jump": {"at the start": 31.8, "at the middle image": 52.0}, "at the start, as a mean over directions": {"by that formula": 32.0, "by the program's own solver, in r²SCAN": 34.8}}}, "doubts": ["Some of these results are doubtful; see the notes after them."], "series": ["The electrons' wind on the host atoms in conductors for wiring"], "structures, in r²SCAN": {"crystal": {"primitive vectors, Å": [[0.0, 4.0677, 4.0677], [4.0677, 0.0, 4.0677], [4.0677, 4.0677, 0.0]], "atoms, Å": ["La 0 0 0", "La 2.0338 2.0338 2.0338", "Al 5.0846 5.0846 5.0846", "Al 5.0846 3.0508 3.0508", "Al 3.0508 5.0846 3.0508", "Al 3.0508 3.0508 5.0846"], "supercell, in primitive vectors": [[1, 1, 1], [-1, 3, -1], [-1, -1, 3]]}, "the jump's two sites, Å": [[0.0, 0.0, 0.0], [2.0338, 2.0338, 2.0338]], "the atom and its nearest at the start, from its first site": ["La 0.157 0.156 0.156", "Al 3.084 0.986 -1.056", "Al 0.986 3.084 -1.056", "Al 0.987 -1.056 3.085", "Al 3.085 -1.056 0.986", "Al -1.054 3.084 0.987", "Al -1.055 0.987 3.085", "Al 1.022 -3.026 1.022", "Al 1.021 1.022 -3.026", "Al -3.027 1.021 1.023", "Al -0.986 -0.985 -3.003", "Al -0.986 -3.004 -0.986", "Al -3.004 -0.986 -0.986", "La 2.048 -2.026 -2.026", "La -2.028 2.05 -2.024", "La -2.028 -2.025 2.051", "Al 0.987 0.988 5.126", "Al 5.127 0.985 0.985", "Al 0.986 5.126 0.987"], "the atom and its nearest at the top, from its first site": ["La 1.017 1.017 1.017", "Al 1.017 -1.173 3.207", "Al -1.173 1.018 3.207", "Al 3.206 1.016 -1.174", "Al 3.207 -1.173 1.016", "Al 1.017 3.207 -1.173", "Al -1.173 3.207 1.018", "Al 1.034 1.035 -3.003", "Al 1 0.999 5.037", "Al -3.004 1.035 1.036", "Al 1.037 -3.004 1.035", "Al 5.038 0.998 0.997", "Al 0.997 5.037 0.999", "La 3.956 3.956 0.081", "La 0.082 3.956 3.957", "La -1.922 -1.922 1.953", "La 3.957 0.08 3.955", "La 1.952 -1.922 -1.923", "La -1.923 1.953 -1.922"]}, "notes_on_the_results": {"doubts": ["In PBEsol and RPBE an image's Hamiltonian is unconverged, weakly projected, or over 0.04 eV from its run's levels."]}, "run_times": ["r²SCAN relaxation of the perfect crystal (6 atoms): 13 s on 8 vCPUs (AMD EPYC).", "r²SCAN relaxations and nudged elastic band in the DFT code (95 atoms): 2,420 s on 16 vCPUs (AMD EPYC).", "r²SCAN single points along a jump, with their models in local orbitals, in the DFT code (95 atoms): 2,139 s on 16 vCPUs (Intel Xeon 6975P-C).", "PBEsol stresses of the perfect crystal, for its volume, in the DFT code (6 atoms): 17 s on 8 vCPUs (AMD EPYC).", "PBEsol single points along a jump, with their models in local orbitals, in the DFT code (95 atoms): 1,075 s on 16 vCPUs (AMD EPYC).", "RPBE stresses of the perfect crystal, for its volume, in the DFT code (6 atoms): 27 s on 8 vCPUs (Intel Xeon).", "RPBE single points along a jump, with their models in local orbitals, in the DFT code (95 atoms): 3,167 s on 16 vCPUs (Intel Xeon).", "LAK stresses of the perfect crystal, for its volume, in the DFT code (6 atoms): 20 s on 8 vCPUs (Intel Xeon).", "LAK single points along a jump, with their models in local orbitals, in the DFT code (95 atoms): 2,368 s on 16 vCPUs (AMD EPYC 9755).", "r²SCAN residual resistivity in the DFT code (95 atoms): 313 s on 16 vCPUs (Intel Xeon)."]}